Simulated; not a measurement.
{"formula": "BaGaON", "space_group": "Pca2_1", "property": "orbital make-up of the electronic states", "method": {"name": "r²SCAN, with Löwdin's projections of the states", "program": "our DFT code", "known_error": "In our tests on 61 crystals, our DFT code and VASP agreed within 0.05 eV on a centre and 1 point on a share nine times in ten, but another choice of orbitals often changes a share by 10 to 60% of itself, and typically moves a centre by 0.1 eV, or by 0.3 for an early metal's d and 0.7 for a metal's p."}, "notes": ["Our DFT code projects the states on free atoms' orbitals, made orthogonal by Löwdin's method, and our own script averages over energy, so counts and shares are approximate.", "A shell's centre is the mean energy of the middle 80% of its filled states, over all its element's atoms, and its marks are the means around their 10% and 90% points. Its count includes its share of the bonds, so a formally empty shell has one too.", "What a shell has below the lowest energy that is counted, as in the 2s bands of N, O and F, is left out, so its count can be short.", "Energies are from the valence-band top, and states are counted down to −12 eV, or −17 for Ba 5p and Ga 4s. A shell may have gaps between its marks, so its centre is a mean and needn't be a level. Weight in a distant band can pull a mark far out, and the centre too.", "The shares of the highest filled and the lowest empty state are means over any states that are degenerate with them. Those within 0.3 eV can differ, since a flatter band nearby can outweigh that state.", "The rest of the states lies in shells that aren't named, such as most elements' outer s, or in no orbital, as between the atoms. Most metals' empty p shells aren't projected on, so their neighbours' counts and shares take in part of that weight.", "The empty d shell of Ba is projected on for the shares, and not for the counts.", "The d shell of Ba is wide enough to take in part of the neighbours' states, so its weight in the filled states can be too high.", "These states are calculated without spin–orbit coupling, which would split Ba 5p.", "The remaining notes are on the crystal's structure and ground state.", "The gap in r²SCAN is typically 20 to 30% too narrow, by our tests."], "values": {"filled_shells": {"Ba 5p": {"electrons_per_atom": 5.9, "centre_eV": -12.57, "lower_mark_eV": -13.3, "upper_mark_eV": -11.6}, "Ga 4s": {"electrons_per_atom": 0.7, "centre_eV": -7.44, "lower_mark_eV": -15.4, "upper_mark_eV": -3.9}, "Ga 4p": {"electrons_per_atom": 1.0, "centre_eV": -3.47, "lower_mark_eV": -7.7, "upper_mark_eV": -1.5}, "O 2p": {"electrons_per_atom": 5.2, "centre_eV": -2.88, "lower_mark_eV": -4.3, "upper_mark_eV": -1.8}, "N 2p": {"electrons_per_atom": 4.4, "centre_eV": -2.33, "lower_mark_eV": -5.7, "upper_mark_eV": -0.7}}, "shares_within_0.3_eV_of_the_valence_band_top_percent": {"N 2p": 85, "Ba 5d": 4, "O 2p": 3, "Ga 4p": 3, "the rest": 5}, "shares_within_0.3_eV_of_the_conduction_band_bottom_percent": {"Ba 5d": 88, "O 2p": 4, "N 2p": 2, "Ga 4p": 1, "the rest": 5}, "shares_of_the_highest_filled_state_percent": {"N 2p": 87, "Ba 5d": 3, "O 2p": 3, "Ga 4p": 2, "the rest": 4}, "shares_of_the_lowest_empty_state_percent": {"Ba 5d": 86, "O 2p": 6, "N 2p": 2, "Ga 4p": 2, "Ga 4s": 1, "the rest": 4}}, "structure": {"cell": {"a": 6.046, "b": 7.736, "c": 5.535}, "sites": [["Ba", "4a", 0.0428, 0.1783, 0], ["Ga", "4a", 0.0909, 0.5874, 0.0031], ["O", "4a", 0.0372, 0.8357, 0.0093], ["N", "4a", 0.1438, 0.5227, 0.6744]], "relaxed_in": "r²SCAN", "starting_structure": "a calculated one from the Open Quantum Materials Database"}, "ground_state": {"method": "r²SCAN", "program": "our DFT code", "energy_above_hull_meV_per_atom": 68, "magnetic_order": "none"}, "notes_on_the_results": {"notes": ["The highest energy at which Ba 5p holds most of the states is −11.85 eV, with no empty range between that and the next filled states."]}, "run_times": {"this_property": ["Our DFT code, r²SCAN single point with density of states, 2 runs (16 atoms, 80 k-points, 630-point k-mesh for the density of states): 46 to 48 s each on 16 vCPUs (AMD EPYC).", "Of these, the runs added for the analysis of the shells (methods run: r²SCAN) used 12 vCPU-minutes.", "Of these, the runs added for the analysis of the band edges (methods run: r²SCAN) used 13 vCPU-minutes.", "A calculation may also rest on runs that weren't added for it."]}}